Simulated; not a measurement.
{"title": "A matched pair for the selective deposition of Ni: Ni(dmap)₂, with BuSH as the inhibitor, on TiN(100) and on SiO₂", "precursor": "Ni(dmap)₂ [bis(1-dimethylamino-2-propoxo)nickel]", "inhibitor": "BuSH [butanethiol]", "co-reactant": "H₂ [hydrogen]", "series": ["Selective deposition: Ni(dmap)₂ [bis(1-dimethylamino-2-propoxo)nickel], after BuSH [butanethiol], on two surfaces. The first is each member in turn, and the second is amorphous SiO₂ with 4.1 OH per nm²", "Selective deposition: each precursor, after BuSH [butanethiol], on two surfaces. The first is bare TiN(100), and the second is amorphous SiO₂ with 4.1 OH per nm²"], "method": "Plane-wave PAW DFT, on periodic slabs. Learned potentials quenched any glass and proposed the poses and paths, and r²SCAN+rVV10 refined the lowest, so it gives the structures, bond lengths and charges. The other functionals' energies are single points on those structures, with hybrids only where the slab has a gap. A lower pose or path may exist, and only a few sorts of first reaction were searched. On a layer those were up to three sorts at what is left of the surface, and one attack on the inhibitor.", "known_errors": "Such calculations failed our test of whether they predict a measured selectivity. A kinetic rule, which we fixed beforehand, turned their energies into a call of growth on one surface, on the other, or with no selectivity. It was right for 22 of 50 published cases (44%), where always saying “no selectivity” is right for 25. Of the 25 selective cases it got 6 and had 3 backwards, and it called 9 of the other 25 selective. Where all the functionals agreed it was right for 19 of 38. On 24 further cases it got 11, as does that same guess. This tests the slabs, the energies and that rule together, and says nothing of any one energy's accuracy. The simpler comparisons of rates that are given here weren't tested themselves, and neither they nor the methods' agreement should be read as a forecast of whether or where a film grows. Each surface is one small, ideal patch, which is taken to stay as it is. A rate is that of the most reactive site that was found, however scarce, so a face with few such sites can seem as reactive as one with many. Steps, grain boundaries, dirt, later reactions, the precursor's decomposition in the gas and the growth of nuclei are left out, so a ratio of first steps' rates isn't a film's selectivity. This method's transition states missed our check against measurements: r²SCAN+rVV10 put 18 of 19, mostly of small molecules on silicon and metals, lower against the gas than experiments do, and was off by 0.38 eV on average (76% of their mean size, or 3.7 decades in a rate at 250 °C), and rev-vdW-DF2 by 0.30 eV (59%). A second check judged r²SCAN+rVV10's mean errors by pass marks that we fixed beforehand. Its measurements are mostly of small molecules, and its desorptions mostly of weakly bound ones, near 200 K. The 55 free-energy barriers to desorption from metals were 22% off, mostly too high, which passes, but is no better than guessing one value for all (rev-vdW-DF2 was 30% off, mostly too low, and misses). Without Au and Ag r²SCAN+rVV10's error is 32%, which would miss. The 31 on bare oxides and graphite were 18% off, which passes (rev-vdW-DF2 was 29% off, and misses). The 20 prefactors of desorption were 1.5 decades off, mostly too high, which only just passes, but is no better than guessing one value for all. The 16 free-energy barriers to a first reaction on metals were 26% off, mostly too low, which misses (rev-vdW-DF2 was 26% off, mostly too low, and misses). The 14 free-energy barriers to a layer's decomposition on metals were 51% off, mostly too high, which misses, and is no better than guessing one value for all (rev-vdW-DF2 was 50% off, and misses). The worst was four times too high, in a perfect layer that left its fragments no free site, and 3 more layers gave no value. The 10 chances that a precursor reacts at a collision were 4.2 decades off, too high in 8, which misses, and is no better than guessing one value for all (rev-vdW-DF2 was 4.0 decades off, too high in 8, and misses). About half of those references are our estimates from the dose that saturates a face, whereas the calculation is for its best site. The 12 chances that H₂ or CH₄ reacts at a collision with a metal were 1.6 decades off, too high in 12, which passes (rev-vdW-DF2 was 1.0 decades off, too high in 10, and passes). The 43 full layers' densities were 27% off, which misses. On metals the outcome was right for 42 of 43 molecules that react on heating, and 18 of 27 that leave whole, which misses. Another 5 of its slowest cases hadn't ended. No rate was checked for a precursor of Mo, Ru or Hf, on a native oxide, or for any precursor on a layer. The SiO₂ slab isn't in its lowest form. The values here count from the slab as it was prepared, unless they say otherwise.", "definitions": "Energies are electronic ones, in eV, with no zero-point term. A binding energy, a top and a reaction energy count from the surface and the molecule apart, and are negative where they lie lower. A reaction's top is its highest saddle, or what stands in for one, and its products may lie higher still. Its barrier is that top above the whole molecule's bound state, as it's given. No barrier was searched between that state and the gas or a path's start, so the desorption barrier is taken as the binding's size. A reaction's values are those of the site where its path was followed, and its product may lie lower at another. A table of the fastest reaction's rates takes each method's own fastest at each temperature. But on a layer each reaction's way in from the gas was followed too, and gives the top where it's the harder step. A layer's loss counts from the intact layer, with any co-reactant apart. It's that of one of the better-held molecules, so a weaker one may go sooner, and the last ones later. A method that has no value for it is given r²SCAN+rVV10's in the fates. Those and the uptakes are a freshly dosed layer's, before any co-reactant. A star marks what is bound to the surface, and ·H a molecule or ligand that has taken up a hydrogen.", "rates": {"about": "Rates are by transition-state theory, from each named method's energies on r²SCAN+rVV10's structures, with a value for each temperature. The spread is the range of the methods' logarithms. rev-vdW-DF2 and optB88-vdW are close kin, so their agreement shows little. Gases are ideal, with their translation, rigid rotation, symmetry number and spin. Calculated vibrations are r²SCAN+rVV10's harmonic ones, of the whole molecule and of the surface's light atoms that it engages. A small imaginary one counts as real, and any under 50 cm⁻¹ is raised to that. Estimated vibrations come from a rule of ours, which turns a gas's rigid motions into soft vibrations and is fitted to calculated ones, so their prefactors are only typical ones. On 919 calculated states, most of them outside that fit, it misses the free energy's thermal part by 12% on average (about 13-fold in a rate at 280 °C), and by far more with bulky ligands, so it's shifted to match a like calculated state where there is one. For a bulky precursor that is bonded or reacting on an insulator's layer, that shift instead comes from fits of ours to how tightly its structure is held, made on about 4,000 calculated states. With each face left out in turn, they miss those states' thermal part by 5% on average (about threefold in a rate at 250 °C). They're less sure in the most crowded states, and at a top that is no saddle. On a conductor's layer the same fits are used, and are less sure, since they were made on insulators. They're corrected there by half of their mean miss on the clean face, for that precursor or else for others. Every site is taken to cover 0.2 nm², to match the calculated one, to ignore its neighbours and to trap each molecule that strikes it while it's empty. Desorption follows from that by detailed balance. “At once” marks a constant over kT/h, about 10¹³ s⁻¹, where this theory fails and no spread is given. A reaction's rate is how fast an unreacted site is converted for good, if that were its only reaction. A product can fall back until its by-product leaves, or until a further step uses it up, which is assumed to take a second. Only the time that a site spends unreacted is counted, so a rate can exceed that step's. A reaction with no barrier, whose product lies below the bound molecule, is taken straight from the gas, with no wait as that molecule, so its rate is an upper limit. A layer's group that leaves as a molecule counts as lost only once it's in the gas. An H atom that splits off an arriving molecule on a metal is assumed not to return. The rate includes the wait for a molecule, so it can't exceed the collisions, and methods that all reach that limit may still differ on the barrier. Tunnelling, other conformers and a weakly bound molecule's free gliding are left out, so the spread isn't the whole error. These are single steps on an ideal face, and not rates of growth.", "celsius": [150, 250, 350], "pressures_Pa": {"precursor": 10, "inhibitor": 100, "co-reactant": 100}}, "surfaces": {"TiN(100)": {"is": "bare TiN(100)", "work_function_eV": {"r²SCAN+rVV10": 2.78}}, "SiO₂": {"is": "amorphous SiO₂ with 4.1 OH per nm²", "note": "This is one patch of 1.5 nm² of one glass, whose sites differ from each other and from other patches'. It has strained small rings, and hollows about 5 Å deep.", "slab's_band_edges_from_the_vacuum_eV": {"r²SCAN+rVV10": {"highest_filled": -8.15, "lowest_empty": -1.93}, "HSE06-D3(BJ)": {"highest_filled": -9.09, "lowest_empty": -1.75}}}}, "precursor_on_the_clean_surfaces": {"TiN(100)": {"cell": "1.78 nm², 160 atoms before the gas, 3×3 k-points and 540 eV", "doubts": ["Some of these results are doubtful; see the notes after them."], "whole_molecule": {"held_by": "2 bonds between its O and the face's Ti and 1 bond between its Ni and the face's N", "shortest_distances_Å": {"its O to the face's Ti": 1.93, "its Ni to the face's N": 1.85}, "its_most_stretched_bond": "Ni–N, by 83%", "bader_charge_of_the_bound_molecule_e": -0.88, "binding_energy_eV": {"r²SCAN+rVV10": -2.85, "rev-vdW-DF2": -2.57, "optB88-vdW": -2.93, "spread": "0.36 eV (13%)"}, "vibrations": "calculated", "desorption": {"log10_rate_constant_per_second": {"r²SCAN+rVV10": [-16.3, -9.9, -5.6], "rev-vdW-DF2": [-13.0, -7.2, -3.3], "optB88-vdW": [-17.2, -10.6, -6.2], "spread": [4.2, 3.4, 2.9]}}}, "fastest_reaction_by_r²SCAN+rVV10_at_250_C": {"equation": "Ni(dmap)₂ → NiC₅H₁₂NO* + C₅H₁₂NO*", "doubts": ["Some of these results are doubtful; see the notes after them."], "sort": "a reaction in which its Ni–N bond parts", "bader_charge_of_the_gas's_atoms_at_its_end_e": -0.93, "vibrations": "calculated", "notes_on_the_results": {"doubts": ["No barrier was found on the path to its product, so its rate is an upper limit.", "Its path starts from a shallow minimum 1.70 eV above the bound molecule in r²SCAN+rVV10, so a molecule that has settled needs at least that much.", "Its reaction energy is that of a lower form of the product, to which no way was calculated."]}}, "other_reactions": [{"equation": "Ni(dmap)₂ → Ni(dmap)* + dmap*", "doubts": ["Some of these results are doubtful; see the notes after them."], "notes_on_the_results": {"doubts": ["At 250 °C its product mostly falls back.", "Another proposed path, which might be lower, came to nothing in DFT.", "One of its bonds parts where no saddle was located, so its saddle is that of another stage."]}}, {"equation": "Ni(dmap)₂ → C₁₀H₂₃N₂NiO₂* + H*, by C–H scission, with the H going to the face's N", "doubts": ["Some of these results are doubtful; see the notes after them."], "notes_on_the_results": {"doubts": ["At 250 °C its product mostly falls back.", "Another proposed path, which might be lower, came to nothing in DFT."]}}], "notes_on_the_results": {"doubts": ["The bound molecule has a bond far longer than in the gas (Ni–N, by 83%), so it's only loosely called whole. Its binding, and the barriers that count from it, are those of a molecule that has already opened or partly come apart."]}}, "SiO₂": {"cell": "1.45 nm², 101 atoms before the gas, 1×1 k-points and 540 eV", "whole_molecule": {"held_by": "2 hydrogen bonds between its O and the face's H", "shortest_distances_Å": {"its O to the face's H": 1.37}, "bader_charge_of_the_bound_molecule_e": 0.19, "binding_energy_eV": {"r²SCAN+rVV10": -1.97, "rev-vdW-DF2": -1.84, "optB88-vdW": -2.22, "HSE06-D3(BJ)": -2.06, "ωB97M-V": -1.96, "spread": "0.38 eV (19%)"}, "vibrations": "calculated", "desorption": {"log10_rate_constant_per_second": {"r²SCAN+rVV10": [-3.7, 0.7, 3.6], "rev-vdW-DF2": [-2.1, 1.9, 4.7], "optB88-vdW": [-6.6, -1.7, 1.6], "HSE06-D3(BJ)": [-4.7, -0.1, 2.9], "ωB97M-V": [-3.6, 0.8, 3.7], "spread": [4.5, 3.6, 3.1]}}}, "fastest_reaction_by_r²SCAN+rVV10_at_250_C": {"equation": "O–H* + Ni(dmap)₂ → O–Ni(dmap)* + Hdmap", "doubts": ["Some of these results are doubtful; see the notes after them."], "sort": "exchange of its dmap with the face's O–H", "lengths_at_its_top_Å": {"O–H, parting": 1.06, "H–O, forming": 1.4, "Ni–O, forming": 2.52}, "reaction_energy_with_the_by_product_in_the_gas_eV": {"r²SCAN+rVV10": -0.28, "rev-vdW-DF2": 0.06, "optB88-vdW": -0.13, "HSE06-D3(BJ)": -0.78, "ωB97M-V": -0.48, "spread": "0.84 eV (300%)"}, "desorption_barrier_of_the_by_product_eV": {"r²SCAN+rVV10": 1.54, "rev-vdW-DF2": 1.09, "optB88-vdW": 1.31, "HSE06-D3(BJ)": 1.32, "ωB97M-V": 1.59, "spread": "0.50 eV (32%)"}, "vibrations": "calculated and estimated", "notes_on_the_results": {"doubts": ["The total spin changes on its way, and that crossing wasn't calculated.", "Its top has no imaginary vibration among the atoms that were moved, so it's very flat, or needs more of the face to move."]}}}}, "inhibitor_on_the_clean_surfaces": {"TiN(100)": {"cell": "1.16 nm², 104 atoms before the gas, 3×3 k-points and 510 eV", "whole_molecule": {"held_by": "1 bond between its S and the face's Ti", "shortest_distances_Å": {"its S to the face's Ti": 2.68}, "bader_charge_of_the_bound_molecule_e": -0.04, "binding_energy_eV": {"r²SCAN+rVV10": -1.06, "rev-vdW-DF2": -0.93, "optB88-vdW": -1.07, "spread": "0.14 eV (13%)"}, "vibrations": "calculated", "desorption": {"log10_prefactor_per_second_at_250_C": 17.6, "log10_rate_constant_per_second": {"r²SCAN+rVV10": [6.0, 8.3, 9.8], "rev-vdW-DF2": [7.6, 9.6, 10.8], "optB88-vdW": [5.9, 8.2, 9.7], "spread": [1.7, 1.4, 1.1]}}}, "fastest_reaction_by_r²SCAN+rVV10_at_250_C": {"equation": "BuSH → SBu* + H*, by S–H scission, with the H going to the face's N", "doubts": ["Some of these results are doubtful; see the notes after them."], "sort": "scission of its S–H bond at the face's N", "lengths_at_its_top_Å": {"S–H, parting": 1.55, "H–N, forming": 1.45}, "bader_charge_of_the_gas's_atoms_at_its_end_e": -0.27, "vibrations": "calculated and estimated", "log10_prefactor_per_second_at_250_C": 13.4, "notes_on_the_results": {"doubts": ["By r²SCAN+rVV10 at 250 °C its H could return within a second, so its rate holds only if that H is carried off."]}}, "other_reactions": [{"equation": "BuSH → SBu* + H*, by S–H scission, on the face's metal atoms"}, {"equation": "BuSH → SH* + C₄H₉*"}]}, "SiO₂": {"cell": "1.45 nm², 101 atoms before the gas, 1×1 k-points and 540 eV", "whole_molecule": {"held_by": "2 hydrogen bonds between its S and the face's H", "shortest_distances_Å": {"its S to the face's H": 2.17}, "bader_charge_of_the_bound_molecule_e": 0.09, "binding_energy_eV": {"r²SCAN+rVV10": -0.94, "rev-vdW-DF2": -0.9, "optB88-vdW": -1.14, "HSE06-D3(BJ)": -1.03, "ωB97M-V": -0.94, "spread": "0.24 eV (26%)"}, "vibrations": "calculated", "desorption": {"log10_prefactor_per_second_at_250_C": 17.4, "log10_rate_constant_per_second": {"r²SCAN+rVV10": [7.6, 9.5, 10.8], "rev-vdW-DF2": [8.1, 9.9, 11.1], "optB88-vdW": [5.2, 7.5, 9.1], "HSE06-D3(BJ)": [6.5, 8.6, 10.0], "ωB97M-V": [7.6, 9.5, 10.8], "spread": [2.9, 2.4, 2.0]}}}, "fastest_reaction_by_r²SCAN+rVV10_at_250_C": {"equation": "OH* + BuSH → SBu* + H₂O", "sort": "condensation of its S–H with the face's O–H group", "lengths_at_its_top_Å": {"S–H, parting": 1.68, "Si–O, parting": 1.74, "H–O, forming": 1.16, "Si–S, forming": 2.47}, "desorption_barrier_of_the_by_product_eV": {"r²SCAN+rVV10": 0.2, "rev-vdW-DF2": 0.06, "optB88-vdW": 0.13, "HSE06-D3(BJ)": 0.06, "ωB97M-V": 0.17, "spread": "0.14 eV (70%)"}, "vibrations": "calculated", "log10_prefactor_per_second_at_250_C": 11.9}, "other_reactions": [{"equation": "BuSH → SBu* + H*, by S–H scission, opening one of the face's Si–O bonds", "notes_on_the_results": {"doubts": ["At 250 °C its product mostly falls back.", "A path with a saddle 0.12 eV lower was passed over, for its poorer product or its other stages."]}}]}}, "inhibitor_layers": {"TiN(100)": {"form": "a layer of C₄H₉S from BuSH, held by S–Ti bonds (BuSH → C₄H₉S* + ½ H₂)", "doubts": ["Some of these results are doubtful; see the notes after them."], "molecules_in_the_cell": 10, "molecules_per_nm2": 5.6, "height_Å": 7.6, "bonds_to_the_face": {"S–Ti": {"for_each_molecule": 1.8, "mean_Å": 2.59}}, "share_of_the_face_hidden_from_above": 1.0, "widest_opening_from_above_Å": 0.1, "widest_opening_with_one_missing_Å": 0.3, "energy_of_adding_the_first_eV": {"r²SCAN+rVV10": -1.57, "rev-vdW-DF2": -1.33, "optB88-vdW": -1.49, "spread": "0.24 eV (15%)"}, "loss_by_heat": {"equation": "C₄H₉S* → C₄H₉* + S*", "doubts": ["Like thiolates on this face pass their alkyl to a neighbour's S, over far lower tops. No such path was calculated here, so the layer may go sooner than this.", "Some of these results are doubtful; see the notes after them."], "reaction_energy_eV": {"r²SCAN+rVV10": 2.25, "rev-vdW-DF2": 2.47, "optB88-vdW": 2.38, "spread": "0.22 eV (10%)"}, "vibrations": "calculated and estimated", "notes_on_the_results": {"doubts": ["By r²SCAN+rVV10 at 250 °C its product mostly falls back, so its rate of crossing is an upper limit on its decomposing by this path.", "A stretch of its way has no located saddle, and a higher one may lie there.", "In C₄H₉S* → C₄H₉* + S* nothing was followed to the gas. Its products lie where the path ended, which may be far above their lowest places. So the molecule may decompose nearly as fast as it crosses that top.", "The layer is crowded, in that its weakest molecule gains up to 0.6 eV less than a lone one in r²SCAN+rVV10. Any one molecule's loss can relieve that, so a fast loss may only thin the layer."]}}, "loss_by_H₂": {"equation": "C₄H₉S* + H₂ → BuSH + H* (one of its paths)", "doubts": ["Some of these results are doubtful; see the notes after them."], "vibrations": "calculated", "notes_on_the_results": {"doubts": ["A stretch of its way has no located saddle, and a higher one may lie there.", "This is of H₂'s binding. No bound state of the whole molecule was found.", "The layer is crowded, in that its weakest molecule gains up to 0.6 eV less than a lone one in r²SCAN+rVV10. Any one molecule's loss can relieve that, so a fast loss may only thin the layer."]}}, "notes_on_the_results": {"doubts": ["The program warned of the cell with 8 molecules (density in vacuum).", "The program warned of the cell with 10 molecules (density in vacuum).", "The program warned of the cell with 11 molecules (density in vacuum)."]}}, "SiO₂": {"form": "a layer of C₄H₉S from BuSH, held by S–Si bonds, in place of some of the face's OH (BuSH + OH* → C₄H₉S* + H₂O)", "molecules_in_the_cell": 5, "molecules_per_nm2": 3.4, "height_Å": 3.5, "bonds_to_the_face": {"S–Si": {"for_each_molecule": 1.0, "mean_Å": 2.11}}, "share_of_the_face_hidden_from_above": 0.94, "widest_opening_from_above_Å": 1.6, "widest_opening_with_one_missing_Å": 2.4, "face's_protons_left_in_the_cell": {"O–H": 1}, "energy_of_adding_the_first_eV": {"r²SCAN+rVV10": 0.24, "rev-vdW-DF2": 0.19, "optB88-vdW": 0.06, "HSE06-D3(BJ)": 0.06, "ωB97M-V": 0.2, "spread": "0.18 eV (75%)"}, "notes_on_the_results": {"doubts": ["By r²SCAN+rVV10 this form wouldn't be taken up in 100 s at 100 Pa and then stay for a second, between 100 and 300 °C, so the layer may not form.", "At 200 °C, with the inhibitor at 100 Pa and what it gives off at 0.1 Pa, this layer's free energy is about 1.7 eV a cell above that of the clean face, by r²SCAN+rVV10 and a lone molecule's thermal terms. So it would fill only with more of the inhibitor, or less of that gas."]}}}, "precursor_on_a_full_layer": {"TiN(100)": {"cell": "1.78 nm², with 300 atoms in the slab and its layer, 2×2 k-points and a cutoff of 540 eV", "not_searched": ["The clean face's reaction Ni(dmap)₂ → C₁₀H₂₃N₂NiO₂* + H*, by C–H scission, with the H going to the face's N wasn't searched here."], "whole_molecule": {"held_by": "no bond or hydrogen bond, going by distances", "shortest_distances_Å": {"its H to an inhibitor's H": 2.04}, "height_of_its_Ni_above_the_undisturbed_layer's_highest_heavy_atom_Å": 3.6, "bader_charge_of_the_bound_molecule_e": 0.11, "binding_energy_eV": {"r²SCAN+rVV10": -0.57, "rev-vdW-DF2": -0.51, "optB88-vdW": -0.81, "spread": "0.30 eV (53%)"}, "vibrations": "estimated", "desorption": {"log10_rate_constant_per_second": {"r²SCAN+rVV10": ["at once", "at once", "at once"], "rev-vdW-DF2": ["at once", "at once", "at once"], "optB88-vdW": [10.6, 12.3, "at once"]}}}, "notes_on_the_results": {"doubts": ["The search met a form of the layer that lies 0.61 eV below the one that it was given, and its energies count from that."]}}, "SiO₂": "It wasn't calculated, since this layer isn't shown to stay at any of these temperatures, by any of the methods."}, "precursor_on_a_layer_with_one_molecule_missing": {"TiN(100)": {"cell": "1.78 nm², with 286 atoms in the slab and its layer, 2×2 k-points and a cutoff of 540 eV", "not_searched": ["The clean face's reaction Ni(dmap)₂ → C₁₀H₂₃N₂NiO₂* + H*, by C–H scission, with the H going to the face's N wasn't searched here."], "whole_molecule": {"held_by": "no bond or hydrogen bond, going by distances", "shortest_distances_Å": {"its H to an inhibitor's H": 2.21}, "height_of_its_Ni_above_the_undisturbed_layer's_highest_heavy_atom_Å": 2.9, "bader_charge_of_the_bound_molecule_e": 0.12, "binding_energy_eV": {"r²SCAN+rVV10": -0.67, "rev-vdW-DF2": -0.62, "optB88-vdW": -0.94, "spread": "0.32 eV (48%)"}, "vibrations": "estimated", "desorption": {"log10_rate_constant_per_second": {"r²SCAN+rVV10": [12.4, "at once", "at once"], "rev-vdW-DF2": [12.9, "at once", "at once"], "optB88-vdW": [9.2, 11.1, 12.3], "spread": [3.7, null, null]}}}, "notes_on_the_results": {"doubts": ["The search met a form of the layer that lies 0.19 eV below the one that it was given, and its energies count from that."]}}, "SiO₂": "It wasn't calculated, since this layer isn't shown to stay at any of these temperatures, by any of the methods."}, "comparison": {"about": "These are calculated steps on ideal slabs, and no forecast of whether or where a film grows, even where the methods agree. A rule that we built on such steps called 22 of 50 published cases of selective deposition rightly (44%), where always saying “no selectivity” gets 25. What follows comes from the same states as the rates above. The precursor's uptake is how often an empty site gains it for at least a second. Where the bound molecule stays that long, every collision is assumed to count, less any that a calculated saddle before that state turns back. Otherwise it's the collisions times the chance of its likeliest reaction that leaves its central atom there. It has a range where a product can fall back or carry that atom off, or where the whole molecule, if it ignored its neighbours, would fill most sites but leaves within a second, as the further step that uses that state up takes a second or no time. Where r²SCAN+rVV10 has a by-product leave within that second, its calculated exit is the further step, and gives no range. By our own criterion the inhibitor stays where a lone molecule takes the layer's form within 100 s at 100 Pa, and then can't return to the gas within a second. A form that loses an H to a metal, or an acidic one to a bare metallic nitride's N or a metal's adsorbed O (whose hop to the metal is assumed), stays instead unless it's over 0.2 eV uphill in free energy, with that H adsorbed or gone as H₂ at 0.1 Pa, and always where we lack the H's energy. The layer is then taken to be complete, unless heat removes one of its molecules, or takes one over the top of a scission on a metal (other than a β hydrogen's), within a second, which may only thin it, and the precursor then has no rate. Nor has it where a form that wouldn't last crosses such a top, or loses one of two fragments other than H, sooner than it returns to the gas. Otherwise, where no form stays the surface is taken to be clean, though a few molecules may still break there, and where only another form does, whose layer wasn't calculated, the precursor has no rate. A layer is full by our own cut-off on what a further molecule gains, and a missing molecule's site is as it was before the inhibitor came. Further bonds, cross-links and reactions of a molecule's leftover ligands are left out, and only a few sorts of loss were searched. A form that has given off a by-product is assumed not to return, though on a hydroxylated oxide it might, by taking a neighbouring OH's proton.", "the_inhibitor's_fate": {"TiN(100)": {"note": "These leave out a possible way of decomposing, which wasn't searched.", "r²SCAN+rVV10": ["stays", "stays", "stays"], "rev-vdW-DF2": ["stays", "stays", "stays"], "optB88-vdW": ["stays", "stays", "stays"]}, "SiO₂": {"r²SCAN+rVV10": ["reacts too slowly to stay", "reacts too slowly to stay", "reacts too slowly to stay"], "rev-vdW-DF2": ["reacts too slowly to stay", "reacts too slowly to stay", "reacts too slowly to stay"], "optB88-vdW": ["reacts too slowly to stay", "reacts too slowly to stay", "reacts too slowly to stay"], "HSE06-D3(BJ)": ["reacts too slowly to stay", "reacts too slowly to stay", "reacts too slowly to stay"], "ωB97M-V": ["reacts too slowly to stay", "reacts too slowly to stay", "reacts too slowly to stay"]}}, "log10_of_the_precursor's_uptake_on_TiN(100)_over_that_on_SiO₂": {"without the inhibitor": {"r²SCAN+rVV10": [0.0, 0.0, 0.0], "rev-vdW-DF2": [0.0, 0.1, 0.2], "optB88-vdW": [0.0, 0.0, 0.0], "spread": [0.0, 0.1, 0.2]}}, "at_250_C": {"the inhibitor": "By r²SCAN+rVV10, on TiN(100) the inhibitor stays, and on SiO₂ it reacts too slowly to stay. On TiN(100) the layer's form lasts only if the H that it loses is carried off. On TiN(100) the layer may decompose far sooner than calculated, by a scission that wasn't searched.", "without the inhibitor": "By r²SCAN+rVV10, on TiN(100) the precursor binds by 2.9 eV and stays, and is assumed to be taken up at every collision, which is an upper limit, as any barrier on its way in is left out. On TiN(100) its bound state already has a bond far longer than in the gas, and so is partly reacted. On SiO₂ the precursor is taken up by reacting (O–H* + Ni(dmap)₂ → O–Ni(dmap)* + Hdmap), at about 10^4 s⁻¹. Its calculated uptake is within tenfold on the two by all 3 methods. It's over 1 s⁻¹ on both by all 3 methods."}}}